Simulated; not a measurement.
{"formula": "SrP3", "space_group": "C2/m", "property": "point defect", "of": {"defect": "Si on P's site", "site": ["P", "4i", 0.4154, 0, 0.1338]}, "method": {"name": "DD-RSH-CAM supercell at one k-point, with the atoms held where r²SCAN left them after a search in PBEsol, and corrected for its size", "program": "VASP 6.6.1, with our DFT code for the band gap and the permittivities, and pydefect 0.10.1 for the correction", "known_error": "Four deep acceptors' levels were 0.4 to 1.2 eV deeper than measured."}, "notes": ["Only the nearest neighbours are listed, so longer bonds may be left out.", "A shallow level's depth isn't the hybrid's own, since the model takes its mass and permittivity from the study in r²SCAN."], "caution": "Some of these results are doubtful; see the notes after them.", "structure": {"cell": {"a": 11.533, "b": 7.442, "c": 8.612, "beta": 103.82}, "sites": [["Sr", "4i", 0.0423, 0, 0.2401], ["Sr", "4i", 0.2933, 0, 0.7234], ["P", "4i", 0.3275, 0, 0.3396], ["P", "4i", 0.4154, 0, 0.1338], ["P", "8j", 0.0976, 0.263, 0.5235], ["P", "8j", 0.1513, 0.2476, 0.987]], "relaxed_in": "r²SCAN", "starting_structure": "a calculated one from the Materials Project"}, "values": {"host_band_gap_eV": 0.98, "stable_charges": [0, -1], "transition_levels": [{"charges": "0/-1", "above_valence_band_eV": 0.04, "below_conduction_band_eV": 0.94, "kind": "shallow acceptor"}]}, "ground_state": {"method": "r²SCAN", "program": "our DFT code", "energy_above_hull_meV_per_atom": 0, "magnetic_order": "none"}, "notes_on_the_results": {"notes": ["Charges from +1 to −1 were calculated, in a supercell of 48 atoms whose images lie 9.9 Å apart. There, at one mean-value k-point, away from Γ, VASP relaxed ten defect structures with PBEsol, and then, with r²SCAN, the best at each charge that the defect held. A relaxation stops, often at its first step in the second functional, once it is predicted to gain under 4 meV more in the first or 8 meV in the second, and that gain is counted. One that runs out of steps may have up to 50 meV left. The size correction (after Kumagai and Oba) uses a static permittivity of 12.3 to 17.6 by axis. Of three sites it is on the one that is lowest at a charge of −1, by 0.10 and 0.71 eV in PBEsol. Its other charges were started only there, and on another site its levels may differ. Of the four sites that P has, only three were calculated.", "VASP then ran DD-RSH-CAM on two of the defect's structures and on the perfect cell, with the atoms held. Those are the states that were stable in r²SCAN or might become so, and the hybrid hasn't tested any other charge. The valence-band top is the perfect cell's highest level, moved by r²SCAN's step from its k-point to the true top, and the gap of 1.0 eV is DD-RSH-CAM's by our DFT code. DD-RSH-CAM's share of exact exchange falls from 100% at short range to 10% at long range, which is the inverse of the crystal's electronic permittivity, and is half way between at 0.4 Å.", "As the Fermi level rises through the gap, the defect's charge goes from 0 to −1. (0/−1) is shallow: no deeper state of its hole was found, and a hydrogen-like model with a calculated band mass of 0.54 free-electron masses binds it by roughly 0.035 eV. No positive state was found to be stable in the gap.", "Counting from the valence-band top, the study from r²SCAN's energies, in HSE06's gap of 1.0 eV, has (0/−1) shallow, about 0.035 eV from the valence-band top by a hydrogen-like model.", "At a charge of −1, it has 3 P at 2.27 to 2.29 Å, where P had 3 P at 2.20 to 2.24 Å.", "In DD-RSH-CAM some of the charge is in a band at a charge of 0, so that state is left out.", "These further numbers aren't settled. A state at a charge of 0 isn't counted, since some of the charge is in a band. If it is counted, then by DD-RSH-CAM's own states, at 0 and −1, (0/−1) lies 0.28 eV above the valence-band top. The energy of so spread a hole depends on the cell. At its one k-point, the perfect crystal's highest filled level lies 0.15 eV below the valence-band top, and the hole gains up to 0.19 eV by exchange with itself.", "The remaining notes are on the crystal's structure and ground state.", "At its size, the gap in r²SCAN is typically 20 to 40% too narrow, by our tests, and can be under half the real one."]}, "run_times": {"this_property": ["Our DFT code, r²SCAN DFPT permittivity and Born charges with their ground state (16 atoms, 128 k-points, further k-points of its own for the field's response): 4.1 min on 16 vCPUs (AMD EPYC).", "Our DFT code, RPA@r²SCAN dielectric matrix at one q-point with its ground state (16 atoms, 3 k-points, 1,497 empty bands, 150 eV screening cutoff): 50 s on 16 vCPUs (AMD EPYC).", "Our DFT code, DD-RSH-CAM single point (16 atoms, 48 k-points): 2.4 min on 16 vCPUs (AMD EPYC).", "Our DFT code, DD-RSH-CAM's screened stand-in single point with band energies (16 atoms, 48 k-points, bands at 3 k-points): 3.1 min on 16 vCPUs (AMD EPYC).", "Our DFT code, r²SCAN single point (16 atoms, 30 k-points): 11 s on 4 vCPUs (AMD EPYC).", "Our DFT code, HSE06 single point with band energies (16 atoms, 48 k-points, bands at 3 k-points): 2.3 min on 16 vCPUs (Intel Xeon).", "Our DFT code, r²SCAN single point with band energies (16 atoms, 75 k-points, bands at 4 k-points): 8 s on 4 vCPUs (AMD EPYC).", "Our DFT code, r²SCAN DFPT Γ-point phonons, permittivity and Born charges with their ground state (16 atoms, 128 k-points, further k-points of its own for the field's response): 3.6 min on 16 vCPUs (AMD EPYC).", "pydefect, finite-size charge corrections, 10 runs: 2 to 4 s each on 4 vCPUs (AMD EPYC), summing to 22 s.", "Its runs, timed or not, include those on the perfect crystal, and the semilocal search for the defect's structures."]}}